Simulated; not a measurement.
{"formula": "La2PS", "space_group": "R-3m", "property": "orbital make-up of the electronic states", "method": {"name": "r²SCAN+rVV10, with Löwdin's projections of the states", "program": "our DFT code", "known_error": "In our tests on 61 crystals, our DFT code and VASP agreed within 0.05 eV on a centre and 1 point on a share nine times in ten, but another choice of orbitals often changes a share by 10 to 60% of itself, and typically moves a centre by 0.1 eV, or by 0.3 for an early metal's d and 0.7 for a metal's p."}, "notes": ["Our DFT code projects the states on free atoms' orbitals, made orthogonal by Löwdin's method, and our own script averages over energy, so counts and shares are approximate.", "A shell's centre is the mean energy of the middle 80% of its filled states, over all its element's atoms, and its marks are the means around their 10% and 90% points. Its count includes its share of the bonds, so a formally empty shell has one too.", "Energies are from the Fermi level, and states are counted down to −12 eV, or −17 for La 5d, P 3p and S 3p. A shell may have gaps between its marks, so its centre is a mean and needn't be a level. Weight in a distant band can pull a mark far out, and the centre too.", "Densities of states are of both spins, and are converged to about 5%, except beside narrow peaks and in dips. Those at the Fermi level are averaged over about 0.1 eV, so beside a steep edge they take in its tail.", "The rest of the states lies in shells that aren't named, such as most elements' outer s, or in no orbital, as between the atoms. Most metals' empty p shells aren't projected on, so their neighbours' counts and shares take in part of that weight.", "The d shell of La is wide enough to take in part of the neighbours' states, so its weight in the filled states and at the Fermi level can be too high.", "The f shell of La is empty in the free atom, so its count is mixed in from other states, and its weight in the filled states and at the Fermi level depends much on the projection."], "values": {"filled_shells": {"La 5d": {"electrons_per_atom": 2.0, "centre_eV": null, "lower_mark_eV": null, "upper_mark_eV": -0.5}, "La 4f": {"electrons_per_atom": 0.2, "centre_eV": -2.47, "lower_mark_eV": -5.1, "upper_mark_eV": -0.2}, "P 3p": {"electrons_per_atom": 3.8, "centre_eV": -2.58, "lower_mark_eV": -3.3, "upper_mark_eV": -2.2}, "S 3p": {"electrons_per_atom": 4.6, "centre_eV": -4.4, "lower_mark_eV": -4.9, "upper_mark_eV": -3.4}}, "states_at_the_fermi_level_per_eV_per_atom": 0.36, "mean_states_per_eV_per_atom_in_ranges_from_the_fermi_level": {"−1.5 to 0 eV": 0.17, "−0.3 to 0 eV": 0.33, "0 to 0.3 eV": 0.4, "0 to 1.5 eV": 0.66}, "shares_at_the_fermi_level_percent": {"La 5d": 74, "La 4f": 13, "P 3p": 5, "S 3p": 4, "the rest": 5}, "states_at_the_fermi_level_per_eV_per_atom_of_its_element": {"La 5d": 0.54, "La 4f": 0.092, "P 3p": 0.066, "S 3p": 0.054}}, "structure": {"cell": {"a": 4.217, "c": 20.619}, "sites": [["La", "6c", 0, 0, 0.2517], ["P", "3a", 0, 0, 0], ["S", "3b", 0, 0, 0.5]], "relaxed_in": "r²SCAN+rVV10", "starting_structure": "a calculated one from the Alexandria database"}, "ground_state": {"method": "r²SCAN+rVV10", "program": "our DFT code", "energy_above_hull_meV_per_atom": 0, "magnetic_order": "none"}, "notes_on_the_results": {"notes": ["Part of La 5d lies far down, among the s bands, which pull its lower mark down to −8.9 eV, and can pull its centre too, which comes out at −3.28 eV, so neither is given as a value.", "Within 1.5 eV of the Fermi level the density of states, per eV and atom and averaged over about 0.1 eV, is highest (1.06) at the upper end of that range. Unaveraged, it is under 0.002, as in a gap or a very light band, from about −1.92 to −1.37 eV."]}, "run_times": {"this_property": ["Our DFT code, r²SCAN+rVV10 single point with density of states (4 atoms, 10×10×10 k-mesh, 18×18×18 k-mesh for the density of states): 13 s on 16 vCPUs (AMD EPYC)."]}}